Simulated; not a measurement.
{"formula": "Cs2PdBi2", "space_group": "Cmcm", "property": "dielectric response", "method": {"name": "r²SCAN perturbation theory for the field, and r²SCAN+rVV10 finite displacements for the vibrations, at 0 K", "program": "dft", "known_error": "In our tests against measurements, in r²SCAN, electronic permittivities over 5, in transition metals' compounds, were typically 16% too high (12 crystals), and static ones under 20 in those compounds were 13% off (10, mostly measured at room temperature)."}, "notes": ["In our tests on crystals that have gaps under 1.5 eV and no Pb or Bi, the electronic permittivity was up to 40% off.", "The indices and the reflectance, at normal incidence, hold well below the gap and above the vibrations, and the polarisability is by Clausius and Mossotti's relation. A single permittivity is a mean over directions, and the single index and the reflectance follow from the mean electronic permittivity. The principal indices are listed lowest first, and the birefringence is their spread.", "Tensors have x along a and y in the plane of a and b, and a Born tensor is that of the atom at its site's listed position, with a row for each direction of the field. An element's sites are numbered in the structure's order.", "The listed frequencies are harmonic, at Γ and transverse, with each degenerate set given once. Stability away from Γ wasn't calculated."], "caution": "Some of these results are doubtful; see the notes after them.", "values": {"static_permittivity": 13.6, "electronic_permittivity": 9.24, "ionic_permittivity": 4.36, "refractive_index": 3.04, "principal_refractive_indices": [2.725, 3.075, 3.292], "birefringence": 0.567, "reflectance_below_the_gap": 0.255, "electronic_polarisability_Å3_per_formula_unit": 34.9, "static_permittivity_tensor": [[16.0, 0, 0], [0, 10.4, 0], [0, 0, 14.4]], "electronic_permittivity_tensor": [[9.46, 0, 0], [0, 7.43, 0], [0, 0, 10.8]], "born_charges_e": [{"site": "Cs1", "mean": 1.27, "tensor": [[0.77, 0, 0], [0, 1.64, 0], [0, 0, 1.41]]}, {"site": "Cs2", "mean": 1.38, "tensor": [[1.76, 0, 0], [0, 1.09, 0], [0, 0, 1.3]]}, {"site": "Pd", "mean": -0.35, "tensor": [[0.93, 0, 0], [0, -0.67, -0.39], [0, 0.55, -1.31]]}, {"site": "Bi", "mean": -1.15, "tensor": [[-1.73, 0.87, 0], [1.41, -1.03, 0], [0, 0, -0.7]]}], "infrared_active_frequencies_cm-1": [28, 41, 47, 47, 57, 58, 67, 75, 86, 110, 110, 182, 194], "permittivity_that_each_adds": [0.97, 0.54, 0.2, 0.91, 0.38, 0.44, 0.09, 0.25, 0.22, 0.11, 0.22, 0.02, 0.01], "other_optical_frequencies_cm-1": [28, 30, 36, 43, 45, 55, 63, 67, 75, 77, 89, 91, 108, 144], "highest_polar_longitudinal_frequency_cm-1": 194}, "structure": {"cell": {"a": 7.584, "b": 15.172, "c": 6.929}, "sites": [["Cs", "4c", 0, 0.1933, 0.25], ["Cs", "4c", 0, 0.6081, 0.25], ["Pd", "4a", 0, 0, 0], ["Bi", "8g", 0.195, 0.8986, 0.25]], "relaxed_in": "r²SCAN+rVV10", "starting_structure": "a calculated one from the Materials Project"}, "ground_state": {"method": "r²SCAN+rVV10", "program": "dft", "energy_above_hull_meV_per_atom": 0, "magnetic_order": "none"}, "notes_on_the_results": {"notes": ["The least direct gap is only 0.96 eV in r²SCAN+rVV10, whose gaps are usually too narrow, and spin–orbit coupling is left out, so the electronic permittivity and the figures that follow from it may be far off.", "Of the 4.36 that the ions add to the mean permittivity, 0.97 comes from the vibration at 28 cm⁻¹ (kinetic energy 60% Bi, 23% Pd and 17% Cs), 0.91 from that at 47 cm⁻¹ (56% Cs and 44% Bi) and 0.54 from that at 41 cm⁻¹ (90% Cs). The polar vibrations' mean frequency, weighted by what each adds and taken over inverse squares, is 43 cm⁻¹.", "The lowest optical vibration's kinetic energy is 60% Bi, 23% Pd and 17% Cs, and the highest one's 74% Pd and 26% Bi.", "The structure's symmetry forbids piezoelectricity.", "The remaining notes are on the crystal's structure and ground state.", "Spin–orbit coupling narrows the gap in r²SCAN+rVV10 little, if at all. In our tests on such compounds of Pb, Bi or Po, that gap was typically 20 to 30% narrower than HSE06's, which may itself be too wide."]}, "run_times": {"this_property": ["r²SCAN+rVV10 finite-difference Γ-point phonons with their ground state (10 atoms, 72 k-points): 74 s on 16 vCPUs (AMD EPYC).", "r²SCAN DFPT permittivity and Born charges with their ground state (10 atoms, 72 k-points, 270-point k-mesh for the density and further k-points of its own for the field's response): 94 s on 16 vCPUs (AMD EPYC).", "Together these used 45 vCPU-minutes."]}}